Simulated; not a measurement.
{"formula": "Sr2Cu2Si", "space_group": "C2/c", "property": "Bader charges", "method": {"name": "r²SCAN, with Bader's analysis of the density", "program": "our DFT code", "known_error": "In our tests on over 100 crystals, our DFT code's and VASP's mean charges of an element differed by 0.01 e in the median, and by about 0.3 e at most, in perchlorates, where our DFT code's match a calculation with all the electrons."}, "notes": ["A Bader charge is not an oxidation state: in a salt it's usually smaller, and in an alloy it also counts how the atoms share the space.", "Our own script averages the atoms' charges, and gives any maximum of the density on a bond between two like atoms of a non-metal or metalloid to those atoms.", "Electrons between the atoms, as in an electride, count as an atom's unless the density has a maximum there."], "values": {"mean_charges_e": {"Sr": 1.27, "Cu": -0.75, "Si": -1.06}, "mean_basin_volumes_Å3": {"Sr": 20.3, "Cu": 22.3, "Si": 28.6}}, "structure": {"cell": {"a": 9.945, "b": 5.857, "c": 7.996, "beta": 102.18}, "sites": [["Sr", "8f", 0.1562, 0.1127, 0.1581], ["Cu", "8f", 0.1101, 0.3915, 0.5007], ["Si", "4e", 0, 0.623, 0.25]], "relaxed_in": "r²SCAN", "starting_structure": "a calculated one from the Alexandria database"}, "ground_state": {"method": "r²SCAN", "program": "our DFT code", "energy_above_hull_meV_per_atom": 73, "magnetic_order": "none"}, "run_times": {"this_property": ["Our DFT code, r²SCAN single point with Bader charges (10 atoms, 405 k-points): 14 s on 16 vCPUs (AMD EPYC)."]}}